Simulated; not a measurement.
{"material": "amorphous Ta₄₃Zr₃₈Ti₁₉ oxide", "family": "optical oxide films and glasses", "design": {"base": "Ta", "second": "Zr", "second_percent": 38, "third": "Ti", "third_percent": 19, "fourth": null, "fourth_percent": 0}, "nominal_atomic_percent": {"O": 68.9, "Ta": 13.37, "Ti": 5.91, "Zr": 11.82}, "method": "One cell of this glass, which learned potentials quenched from the melt and DFT then relaxed. One cell's values scatter about the glass's. Springs kept the hot anions from pairing. So fast a quench leaves more disorder than a real glass has, and the composition may really crystallise or unmix. VASP then calculated the cells in r²SCAN+rVV10 at one k-point, without spin. A cell counts as relaxed if no force is over 0.15 eV/Å. A learned potential proposes how the ions follow a strain or a field, and directions in which it slides are pinned. That can leave one cell's modulus a fifth too high. The moduli are Voigt's averages, an upper bound. Neighbours are counted within 1.32 times the cation's usual distance to its three nearest anions, and their means are over the cations. The mean bond length averages each kind of bond's median. The formation energy is from the elements' crystals and molecules, whose runs had their own cutoff and k-meshes, with no correction. The electrons' responses are plain r²SCAN's. The spectrum is of independent electrons on a finer mesh, with the empty bands raised by HSE06's shift. Tauc's line is fitted where α is 30,000 to 200,000 per cm, and no gap is given where it ends well below the cells' lowest transitions. The index is at 633 nm, from ε∞ in a finite field, with that spectrum's dispersion.", "check_against_measurements": {"summary": "Against measurements on dense films and bulk glasses of oxides and oxynitrides, this method's mean error, and its root-mean-square error in a change, were: density 1% low and 5% (45 cases); Young's modulus 18% low and 21% (29 cases); index 1% high and 3% (34 cases); dielectric constant κ 3% low and 37% (76 cases); Tauc gap 13% low and 23% (31 cases, and 1 with no value). Over amorphous materials of all sorts, they were 1% high and 2% for 50 bond lengths, and 1% high and 13% for 53 coordination numbers. No formation energy or thermal conductivity was compared.", "properties": {"density": {"bar": "met", "least_change_taken_as_resolved": "12%"}, "Young's modulus": {"bar": "missed, with an error in a change of 21% (23% among films), against a bar of 11% and 64% for predicting no change", "least_change_taken_as_resolved": "26%"}, "refractive index": {"bar": "missed, with an error in a change of 4.1% among films, against a bar of 3.5% and 19% for predicting no change", "least_change_taken_as_resolved": "7%"}, "dielectric constant κ": {"bar": "missed, with an error in a change of 37% (45% among films), against a bar of 15% and 90% for predicting no change", "least_change_taken_as_resolved": "57%"}, "Tauc gap": {"bar": "missed, with an error in a change of 23%, against a bar of 9% and 39% for predicting no change", "least_change_taken_as_resolved": "26%"}, "mean bond length": {"bar": "missed, with an error in a change of 2.7% among films, against a bar of 2% and 22% for predicting no change", "least_change_taken_as_resolved": "4%"}, "mean coordination number": {"bar": "missed, with an error in a change of 13% (15% among films), against a bar of 10% and 69% for predicting no change", "least_change_taken_as_resolved": "17%"}}}, "known_limit": "In the comparison with measurements, five of nine films with much La or Zr had a calculated κ of 1.6 to 1.8 times the measured one, though two of LaLuO₃ had a third too little. So a rise in κ that comes from adding either may not be real.", "atoms_in_the_cell": {"O": 71, "Ta": 14, "Ti": 6, "Zr": 12}, "density_g_per_cm3": 6.466, "youngs_modulus_gpa": 89.455, "mean_coordination": 6.062, "mean_bond_length_angstrom": 2.039, "formation_energy_ev_per_atom": -3.302, "bulk_modulus_gpa": 76.243, "shear_modulus_gpa": 34.289, "failures": [], "structure_from_the_learned_potential": {"cubic_cell_side_angstrom": 11.053, "positions_angstrom": {"O": [[5.084, 10.947, 2.122], [7.912, 10.83, 1.132], [7.234, 9.155, 10.527], [7.216, 6.928, 3.676], [0.252, 3.589, 0.452], [7.557, 0.615, 7.32], [0.513, 8.666, 5.604], [2.38, 4.108, 9.418], [1.323, 10.477, 6.98], [5.925, 1.22, 4.941], [3.65, 1.64, 9.869], [6.007, 1.813, 0.01], [1.08, 1.605, 9.927], [1.368, 1.6, 1.564], [0.486, 8.199, 8.202], [5.187, 8.749, 3.809], [0.676, 6.707, 2.165], [8.481, 5.341, 6.072], [2.444, 7.701, 0.419], [1.848, 9.129, 3.551], [3.812, 9.93, 8.208], [4.455, 6.646, 10.441], [2.984, 7.223, 8.512], [1.999, 2.02, 7.421], [11.004, 5.801, 7.301], [2.605, 5.17, 7.026], [3.865, 2.848, 1.403], [8.81, 5.438, 9.021], [10.133, 2.853, 7.912], [7.289, 2.995, 8.777], [0.781, 3.743, 5.784], [4.765, 1.106, 7.439], [9.531, 5.576, 1.286], [9.134, 1.574, 10.178], [1.194, 6.212, 4.874], [5.171, 3.951, 10.166], [10.234, 9.093, 3.039], [3.601, 7.075, 2.74], [5.735, 6.706, 5.71], [6.533, 2.444, 2.514], [6.137, 8.527, 8.298], [5.399, 5.304, 1.649], [9.579, 7.969, 10.312], [1.76, 3.868, 3.3], [0.312, 6.073, 10.039], [3.632, 10.84, 4.859], [10.456, 10.296, 0.393], [3.104, 8.075, 5.738], [7.695, 4.599, 3.369], [2.338, 5.029, 0.862], [9.122, 9.841, 5.633], [7.339, 10.316, 3.802], [3.903, 5.363, 4.545], [0.918, 0.656, 4.454], [6.08, 0.257, 9.342], [4.783, 9.146, 10.669], [3.378, 2.792, 5.182], [9.833, 6.988, 4.407], [9.877, 1.78, 2.17], [9.155, 8.146, 7.63], [6.159, 3.821, 5.462], [9.945, 11.011, 8.094], [7.15, 6.542, 10.841], [8.621, 1.621, 4.909], [10.107, 3.729, 3.861], [7.444, 4.147, 0.448], [6.089, 10.031, 5.96], [8.267, 8.061, 1.83], [4.758, 3.509, 7.742], [6.031, 5.884, 8.643], [1.927, 9.991, 9.945]], "Ta": [[5.359, 10.602, 3.916], [6.997, 5.443, 5.023], [7.171, 4.704, 9.645], [4.272, 7.25, 4.553], [5.629, 10.257, 7.773], [0.458, 7.815, 3.62], [1.869, 10.273, 5.099], [10.015, 6.903, 8.821], [3.075, 8.559, 9.974], [8.869, 9.276, 0.497], [10.42, 9.531, 7.131], [5.62, 3.368, 1.181], [4.931, 2.487, 6.057], [0.26, 5.439, 0.723]], "Ti": [[8.904, 1.679, 8.442], [3.605, 6.311, 1.131], [7.756, 0.189, 5.585], [6.039, 7.679, 9.923], [2.399, 4.416, 4.875], [5.314, 2.121, 9.227]], "Zr": [[0.562, 2.282, 3.28], [3.961, 5.219, 8.707], [2.316, 2.9, 0.123], [10.389, 5.153, 5.301], [1.67, 7.065, 6.902], [1.013, 3.584, 7.85], [6.11, 10.818, 0.325], [8.488, 8.582, 3.89], [8.404, 2.63, 3.246], [10.703, 1.189, 0.312], [7.597, 5.99, 1.74], [2.379, 0.483, 8.613]]}}, "structure_relaxed_by_dft": {"cubic_cell_side_angstrom": 10.906, "positions_angstrom": {"O": [[4.944, 10.78, 2.052], [7.881, 10.702, 1.21], [7.251, 8.968, 10.536], [6.629, 6.605, 3.715], [0.297, 3.452, 0.398], [7.41, 0.577, 7.34], [0.451, 8.495, 5.574], [2.401, 4.162, 9.163], [1.334, 10.342, 6.888], [5.485, 1.388, 4.961], [3.659, 1.655, 9.74], [5.999, 1.758, 0.026], [1.125, 1.721, 9.478], [1.481, 1.553, 1.457], [0.626, 8.053, 8.195], [5.608, 8.783, 3.875], [0.769, 6.763, 2.216], [8.19, 4.981, 6.154], [2.433, 7.62, 0.334], [1.437, 9.114, 3.384], [3.83, 9.666, 8.038], [4.486, 6.563, 10.239], [3.044, 7.103, 8.28], [2.41, 2.133, 7.026], [0.068, 5.631, 7.32], [2.694, 5.097, 6.675], [3.812, 2.767, 1.425], [8.883, 5.27, 9.054], [10.049, 2.831, 7.692], [7.226, 2.918, 8.661], [0.749, 3.703, 5.607], [4.591, 0.993, 7.386], [9.466, 5.458, 1.542], [9.081, 1.624, 10.055], [0.905, 6.158, 4.78], [5.18, 3.898, 10.052], [9.667, 8.9, 2.761], [4.023, 7.427, 2.438], [5.461, 6.515, 5.821], [6.396, 2.219, 2.592], [6.255, 8.416, 8.166], [5.333, 5.161, 1.625], [9.51, 7.78, 10.456], [1.327, 4.173, 2.932], [0.426, 5.964, 10.209], [3.584, 10.596, 4.699], [10.414, 10.145, 0.377], [3.04, 8.03, 5.385], [7.492, 4.376, 3.473], [2.459, 4.975, 0.813], [9.01, 9.61, 5.599], [7.357, 10.558, 3.759], [3.647, 5.536, 4.054], [0.916, 0.69, 4.439], [6.017, 0.212, 9.263], [4.775, 9.009, 10.494], [3.026, 2.855, 4.595], [9.324, 6.922, 4.399], [9.866, 1.649, 2.141], [9.108, 7.988, 7.764], [5.463, 3.82, 5.37], [9.817, 10.884, 7.984], [7.111, 6.355, 10.749], [8.49, 1.722, 5.058], [9.893, 3.607, 3.841], [7.427, 3.984, 0.562], [6.15, 10.0, 5.84], [7.686, 7.874, 1.94], [4.7, 3.402, 7.674], [6.112, 5.773, 8.502], [2.024, 10.011, 9.8]], "Ta": [[5.362, 10.718, 3.848], [6.678, 5.159, 5.103], [7.189, 4.624, 9.602], [4.425, 7.263, 4.334], [5.663, 10.121, 7.66], [0.121, 7.754, 3.604], [1.818, 10.077, 4.986], [10.077, 6.764, 8.978], [3.063, 8.476, 9.748], [8.89, 9.133, 0.823], [10.297, 9.333, 7.137], [5.576, 3.229, 1.238], [4.258, 2.437, 6.006], [0.359, 5.23, 1.033]], "Ti": [[8.81, 1.696, 8.331], [3.688, 6.318, 1.052], [7.832, 0.155, 5.622], [6.115, 7.611, 9.814], [2.218, 4.533, 4.514], [5.352, 2.095, 9.084]], "Zr": [[0.642, 2.253, 3.174], [4.049, 5.209, 8.484], [2.397, 2.937, 0.007], [10.059, 4.992, 5.323], [1.703, 6.936, 6.712], [1.067, 3.522, 7.659], [6.071, 10.611, 0.356], [7.818, 8.409, 3.883], [8.315, 2.419, 3.229], [10.729, 1.173, 0.201], [7.443, 5.792, 1.833], [2.547, 0.496, 8.36]]}}, "run_times": ["melt and quench on the learned potential PET-MAD-S 1.6 (with VASP's single points, to correct its pressure), 6 runs (96 to 103 atoms): 5,026 to 6,071 s each on 4 vCPUs (AMD EPYC, Intel Xeon).", "r²SCAN+rVV10 relaxation in VASP, 6 runs (96 to 103 atoms): 363 to 1,959 s each on 16 vCPUs (AMD EPYC, Intel Xeon).", "r²SCAN response to a field in VASP, 4 runs (96 to 103 atoms): 1,404 to 3,561 s each on 16 vCPUs (AMD EPYC, Intel Xeon).", "r²SCAN+rVV10 force constants in VASP, 4 runs (96 to 103 atoms): 602 to 1,223 s each on 16 vCPUs (AMD EPYC, Intel Xeon).", "r²SCAN+rVV10 elastic constants in VASP, 6 runs (96 to 103 atoms): 1,070 to 2,890 s each on 16 vCPUs (AMD EPYC, Intel Xeon).", "HSE06 levels in VASP, 4 runs (96 to 103 atoms): 188 to 369 s each on 16 vCPUs (AMD EPYC, Intel Xeon).", "r²SCAN optical spectrum in VASP, 4 runs (96 to 103 atoms): 704 to 1,036 s each on 16 vCPUs (AMD EPYC, Intel Xeon)."]}